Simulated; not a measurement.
{"formula": "HfTaP", "space_group": "Pnma", "property": "Bader charges", "method": {"name": "r²SCAN, with Bader's analysis of the density", "program": "our DFT code", "known_error": "In our tests on over 100 crystals, our DFT code's and VASP's mean charges of an element differed by 0.01 e in the median, and by about 0.3 e at most, in perchlorates, where our DFT code's match a calculation with all the electrons."}, "notes": ["A Bader charge is not an oxidation state: in a salt it's usually smaller, and in an alloy it also counts how the atoms share the space.", "Our own script averages the atoms' charges, and gives any maximum of the density on a bond between two like atoms of a non-metal or metalloid to those atoms.", "Electrons between the atoms, as in an electride, count as an atom's unless the density has a maximum there.", "The values leave out spin–orbit coupling."], "values": {"mean_charges_e": {"Hf": 1.37, "Ta": 0.43, "P": -1.79}, "mean_basin_volumes_Å3": {"Hf": 14.3, "Ta": 16.7, "P": 18.8}}, "structure": {"cell": {"a": 6.857, "b": 3.512, "c": 8.275}, "sites": [["Hf", "4c", 0.0297, 0.25, 0.1674], ["Ta", "4c", 0.1423, 0.25, 0.5598], ["P", "4c", 0.2655, 0.25, 0.8545]], "relaxed_in": "r²SCAN", "starting_structure": "a calculated one, made by putting other elements into a structure from the Materials Project or the Crystallography Open Database and relaxing it with the learned potential PET-OMat"}, "ground_state": {"method": "r²SCAN", "program": "our DFT code", "energy_above_hull_meV_per_atom": 0, "magnetic_order": "none"}, "run_times": {"this_property": ["Our DFT code, r²SCAN single point with Bader charges (12 atoms, 432 k-points): 81 s on 4 vCPUs (AMD EPYC)."]}}